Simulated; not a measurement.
{"formula": "Fe2(TeO3)3", "space_group": "Pnma", "property": "orbital make-up of the electronic states", "method": {"name": "r²SCAN+U (U = 2.5 eV on Fe), with Löwdin's projections of the states", "program": "our DFT code", "known_error": "In our tests on eleven compounds of Cr to Ni, VASP's U, which acts on other orbitals than our DFT code's, gave the d states 1 to 9 points more of the valence edge, in one made the lowest empty state another band's, and moved the d states' centre up by up to 0.4 eV and the anion's p down by up to 0.6 in the five where those were compared, while another choice of orbitals often changes a share by 10 to 60% of itself."}, "notes": ["Our DFT code projects the states on free atoms' orbitals, made orthogonal by Löwdin's method, and our own script averages over energy, so counts and shares are approximate.", "A shell's centre is the mean energy of the middle 80% of its filled states, over all its element's atoms, and its marks are the means around their 10% and 90% points. Its count includes its share of the bonds, so a formally empty shell has one too.", "What a shell has below the lowest energy that is counted, as in the 2s bands of N, O and F, is left out, so its count can be short.", "Energies are from the valence-band top, and states are counted down to −12 eV, or −17 for Te 5s. A shell may have gaps between its marks, so its centre is a mean and needn't be a level. Weight in a distant band can pull a mark far out, and the centre too.", "The U lowers the filled states of the shell that it acts on and raises the empty ones, so these figures depend on its size.", "The shares of the highest filled and the lowest empty state are means over any states that are degenerate with them. Those within 0.3 eV can differ, since a flatter band nearby can outweigh that state.", "The rest of the states lies in shells that aren't named, such as most elements' outer s, or in no orbital, as between the atoms. Most metals' empty p shells aren't projected on, so their neighbours' counts and shares take in part of that weight.", "These states are calculated without spin–orbit coupling, which would split Te 5p.", "The remaining notes are on the crystal's structure and ground state.", "A crystal with this formula and space group has been made, but this one began from another, predicted structure, and needn't have the same arrangement of atoms.", "In our tests on oxides, the gap in r²SCAN with a U missed measured ones by 0.5 eV on average, and was about as often too wide as too narrow.", "r²SCAN+U can choose the wrong magnetic order, or give one to a crystal that really has none."], "values": {"filled_shells": {"Fe 3d": {"electrons_per_atom": 5.6, "centre_eV": -6.12, "lower_mark_eV": -7.2, "upper_mark_eV": -2.2}, "Te 5s": {"electrons_per_atom": 1.4, "centre_eV": -8.18, "lower_mark_eV": -10.7, "upper_mark_eV": -0.6}, "Te 5p": {"electrons_per_atom": 1.8, "centre_eV": -4.49, "lower_mark_eV": -6.6, "upper_mark_eV": -1.1}, "O 2p": {"electrons_per_atom": 5.1, "centre_eV": -3.07, "lower_mark_eV": -6.5, "upper_mark_eV": -0.9}}, "shares_within_0.3_eV_of_the_valence_band_top_percent": {"O 2p": 70, "Te 5s": 13, "Te 5p": 10, "Fe 3d": 4, "the rest": 3}, "shares_within_0.3_eV_of_the_conduction_band_bottom_percent": {"Fe 3d": 89, "O 2p": 7, "Te 5p": 3, "the rest": 1}, "shares_of_the_highest_filled_state_percent": {"O 2p": 65, "Te 5p": 15, "Te 5s": 14, "Fe 3d": 2, "the rest": 3}, "shares_of_the_lowest_empty_state_percent": {"Fe 3d": 90, "Te 5p": 5, "O 2p": 3, "the rest": 2}}, "structure": {"cell": {"a": 7.875, "b": 17.815, "c": 5.299}, "sites": [["Fe", "8d", 0.2016, 0.0646, 0.2057], ["Te", "4c", 0.1612, 0.25, 0.2772], ["Te", "8d", 0.1173, 0.6259, 0.1855], ["O", "4c", 0.3715, 0.25, 0.4579], ["O", "8d", 0.045, 0.5708, 0.8868], ["O", "8d", 0.1662, 0.1226, 0.5233], ["O", "8d", 0.1846, 0.5356, 0.3758], ["O", "8d", 0.2224, 0.1709, 0.0487]], "relaxed_in": "r²SCAN+U (U = 2.5 eV on Fe)", "starting_structure": "a calculated one from the Materials Project"}, "ground_state": {"method": "r²SCAN+U", "program": "our DFT code", "energy_above_hull_meV_per_atom": 1, "magnetic_order": "antiferromagnetic"}, "run_times": {"this_property": ["Our DFT code, r²SCAN+U single point with density of states (56 atoms, 60 k-points, 308-point k-mesh for the density of states, spin-polarised): 9.9 min on 16 vCPUs (Intel Xeon)."]}}